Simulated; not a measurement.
{"formula": "CuGaTeSe", "space_group": "Cc", "property": "Seebeck coefficient against doping and temperature", "of": {"carriers": "electrons"}, "method": {"name": "Boltzmann equation at a constant relaxation time, on HSE06's bands with spin–orbit coupling, as our own script fitted them to its levels and r²SCAN's", "program": "The DFT code and BoltzTraP2 26.3.1", "known_error": "In our tests on 16 doped crystals with gaps under 1 eV in r²SCAN, it missed 66 measured coefficients by 20 μV/K in the median, and nine in ten by under 70."}, "notes": ["BoltzTraP2 interpolated the bands from 346 k-points that symmetry leaves distinct, and misses further points near the edges by about 1 meV.", "Each mass is that of one parabolic band with as many electrons and the same conductivity or Seebeck coefficient.", "The values without an axis are for grains of all orientations side by side. In so low a symmetry the axes are the conductivity's principal ones, which are found anew at each doping and temperature.", "While one sign of carrier conducts, the coefficient depends on how the relaxation time changes with energy, and not on its length. The second set of values has scattering in proportion to the density of states, which in doped crystals missed measurements by more, nearly always falling short, and sometimes had the wrong sign.", "Doping only moves the Fermi level in the static crystal's bands, which is crude at 10²¹ per cm³. Phonon drag and polarons are left out, and whether the crystal can be so doped or so heated isn't calculated.", "The remaining notes are on the crystal's structure and ground state.", "r²SCAN+rVV10 puts Cu's and Ag's filled d levels too high, so such a compound's gap is typically 0.6 to 1.1 eV too narrow, and can close."], "caution": "Some of these results are doubtful; see the notes after them.", "values": {"net_doping_per_cm3": [1e+18, 1e+19, 1e+20, 1e+21], "seebeck_coefficient_microvolt_per_K": {"300 K": [-220, -75, -48, null], "600 K": [-317, -150, -99, null], "900 K": [-409, -235, -150, null]}, "seebeck_coefficient_with_scattering_by_density_of_states_microvolt_per_K": {"300 K": [-170, -38, 15, null], "600 K": [-250, -78, 28, null], "900 K": [-308, -123, 11, null]}, "seebeck_coefficient_by_axis_microvolt_per_K": {"best conducting": {"300 K": [-219, -76, -51, null], "600 K": [-318, -153, -103, null], "900 K": [-413, -239, -154, null]}, "second": {"300 K": [-220, -76, -52, null], "600 K": [-319, -153, -102, null], "900 K": [-413, -239, -152, null]}, "third": {"300 K": [-219, -74, -39, null], "600 K": [-314, -144, -90, null], "900 K": [-399, -223, -143, null]}}, "conductivity_over_relaxation_time_1e18_per_ohm_m_s": {"300 K": [0.23, 2.0, 12, null], "600 K": [0.2, 1.8, 11, null], "900 K": [0.17, 1.5, 10, null]}, "conductivity_over_relaxation_time_by_axis_1e18_per_ohm_m_s": {"best conducting": {"300 K": [0.25, 2.2, 14, null], "600 K": [0.23, 2.0, 13, null], "900 K": [0.19, 1.7, 12, null]}, "second": {"300 K": [0.22, 2.0, 13, null], "600 K": [0.2, 1.8, 12, null], "900 K": [0.17, 1.5, 11, null]}, "third": {"300 K": [0.21, 1.8, 8.8, null], "600 K": [0.18, 1.6, 8.6, null], "900 K": [0.14, 1.3, 7.9, null]}}, "undoped_seebeck_coefficient_microvolt_per_K": {"900 K": -446}, "undoped_seebeck_coefficient_with_scattering_by_density_of_states_microvolt_per_K": {"900 K": -701}, "undoped_seebeck_coefficient_by_axis_microvolt_per_K": {"best conducting": {"900 K": -455}, "second": {"900 K": -459}, "third": {"900 K": -420}}, "undoped_conductivity_over_relaxation_time_1e18_per_ohm_m_s": {"900 K": 0.0015}, "undoped_conductivity_over_relaxation_time_by_axis_1e18_per_ohm_m_s": {"best conducting": {"900 K": 0.0017}, "second": {"900 K": 0.0015}, "third": {"900 K": 0.0014}}, "undoped_carriers_of_each_sign_per_cm3": {"900 K": 7300000000000000.0}, "fermi_level_above_the_conduction_band_bottom_eV": {"300 K": [0.01, 0.13, 0.38, null], "600 K": [-0.05, 0.1, 0.35, null], "900 K": [-0.15, 0.05, 0.31, null]}, "conductivity_mass_in_electron_masses": {"300 K": [0.12, 0.14, 0.24, null], "600 K": [0.14, 0.15, 0.25, null], "900 K": [0.17, 0.19, 0.27, null]}, "seebeck_mass_in_electron_masses": {"300 K": [0.11, 0.12, 0.35, null], "600 K": [0.13, 0.14, 0.38, null], "900 K": [0.17, 0.2, 0.44, null]}, "highest_power_factor_over_relaxation_time_1e10_W_per_m_K2_s": {"300 K": 5.4, "600 K": 21, "900 K": 43}, "doping_at_that_power_factor_per_cm3": {"300 K": 3e+20, "600 K": 3e+20, "900 K": 4e+20}, "seebeck_coefficient_at_that_power_factor_microvolt_per_K": {"300 K": -46, "600 K": -88, "900 K": -118}, "with_a_coefficient_of_at_least_100_microvolt_per_K": {"highest_power_factor_over_relaxation_time_1e10_W_per_m_K2_s": {"300 K": 1.3, "600 K": 10}, "doping_at_that_power_factor_per_cm3": {"300 K": 3e+18, "600 K": 9e+19}, "seebeck_coefficient_at_that_power_factor_microvolt_per_K": {"300 K": -134, "600 K": -100}}, "gap_of_these_bands_eV": 1.26}, "structure": {"cell": {"a": 8.189, "b": 8.187, "c": 7.026, "beta": 125.01}, "sites": [["Cu", "4a", 0, 0.138, 0], ["Ga", "4a", 0.0242, 0.3854, 0.4995], ["Te", "4a", 0.1337, 0.1195, 0.7503], ["Se", "4a", 0.1417, 0.3725, 0.2492]], "relaxed_in": "r²SCAN+rVV10", "starting_structure": "a calculated one from the Open Quantum Materials Database"}, "ground_state": {"method": "r²SCAN+rVV10", "program": "dft", "energy_above_hull_meV_per_atom": 14, "magnetic_order": "none"}, "notes_on_the_results": {"notes": ["The bands are r²SCAN's, corrected by a fit to HSE06's own levels at 39 k-points. Near the edges the fit misses a point that is left out of it by about 3 meV, on average.", "The bands have a gap of 1.26 eV, against a gap of 0.61 eV in r²SCAN with spin–orbit coupling.", "Within 0.3 eV of their bottom, the conduction bands have minima at Γ (one valley) and at the zone-boundary point k = (0, 1, 0) (one valley, 0.29 eV higher). Here k is in the reciprocal axes of the conventional cell. Valleys with a barrier of under 15 meV between them count as one.", "The undoped values hang on the gap, and the coefficient above all on the assumption that electrons and holes have the same relaxation time. At 900 K they hold only for a perfect crystal, since a real one's defects can outnumber so few carriers. At 300 and 600 K the gap is too wide for the sums to give them.", "A null Seebeck coefficient at one doping is where the Fermi level would lie over 0.5 eV beyond the gap, which wasn't calculated.", "The highest power factor is sought among the dopings of 10¹⁷ to 10²¹ per cm³ that give the coefficient the carriers' own sign, and leave the Fermi level within 0.5 eV of the gap. At 300, 600 and 900 K it is still rising at one of those limits. At 300 and 600 K its coefficient is under 100 μV/K in size, so the carriers' own conduction of heat would leave a poor thermoelectric."]}, "run_times": {"this_property": ["r²SCAN single point, 2 runs (8 atoms): 7 s (60 k-points) and 16 s (200 k-points) on 4 vCPUs (AMD EPYC).", "r²SCAN single point with band energies (8 atoms, 128 k-points, bands at 172 k-points): 19 s on 16 vCPUs (AMD EPYC).", "r²SCAN single point with band energies (8 atoms, 128 k-points, bands at 5 k-points): 12 s on 4 vCPUs (AMD EPYC).", "r²SCAN+SOC single point with band energies, 10 runs (8 atoms, 100 k-points): from 24 s (bands at 9 k-points) to 52 s (bands at 68 k-points) on 16 vCPUs (AMD EPYC), summing to 6.0 min.", "Gaussian-process model of a hybrid's correction to the bands, 3 runs: 2 to 3 s each on 4 vCPUs (AMD EPYC), summing to 8 s.", "HSE06+SOC single point with band energies, 2 runs (8 atoms, 16 k-points, light settings): 3.2 min (bands at 13 k-points) and 3.5 min (bands at 18 k-points) on 16 vCPUs (AMD EPYC).", "BoltzTraP2, band interpolation and Boltzmann transport (8 atoms, 14 bands, 346 irreducible k-points): 34 s on 4 vCPUs (AMD EPYC).", "BoltzTraP2, band interpolation and search for valleys (8 atoms, 14 bands, 346 irreducible k-points): 25 s on 4 vCPUs (AMD EPYC).", "Together these used 3.6 vCPU-hours."]}}